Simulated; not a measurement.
{"formula": "Na2CdUTe4", "space_group": "P2/m", "property": "band gap", "method": {"name": "HSE06, without phonons or spin–orbit coupling", "program": "dft", "known_error": "We have no test on such magnets, and in our tests on four magnetic dioxides of actinides HSE06 missed the measured gap by 0.3 eV on average."}, "notes": ["Whether the gap is direct is judged in the zone of the magnetic cell, which is 4 times as large as the crystal's primitive cell and folds its bands.", "Spin–orbit coupling, which is left out, splits a partly filled f shell, and may change this gap markedly.", "The remaining notes are on the crystal's structure and ground state.", "A partly filled 5f shell has several states in r²SCAN, and a calculation can end in one that is up to 0.1 eV per atom above the lowest, with another gap and another ranking of the magnetic orders.", "The ground state's moments on uranium are the spins alone, without the orbital moments that spin–orbit coupling brings. The real moments on uranium, and their order, may be quite different, or they may vanish.", "r²SCAN+rVV10 can choose the wrong magnetic order, or give one to a crystal that really has none."], "caution": "The crystal's structure or ground state is in some doubt; see the notes after the results.", "structure": {"cell": {"a": 7.542, "b": 4.415, "c": 7.871, "beta": 109.64}, "sites": [["Na", "1a", 0, 0, 0], ["Na", "1e", 0.5, 0.5, 0], ["Cd", "1f", 0, 0.5, 0.5], ["U", "1g", 0.5, 0, 0.5], ["Te", "2m", 0.239, 0, 0.7245], ["Te", "2n", 0.2586, 0.5, 0.2578]], "relaxed_in": "r²SCAN+rVV10", "starting_structure": "a calculated one from the Alexandria database"}, "values": {"band_gap_eV": 1.56, "gap_type": "indirect, but nearly direct", "least_direct_gap_eV": 1.58, "band_gap_with_spin_orbit_eV": null}, "ground_state": {"method": "r²SCAN+rVV10", "program": "dft", "energy_above_hull_meV_per_atom": 48, "band_gap_eV": 0.69, "band_gap_with_spin_orbit_eV": 0.59, "magnetic_order": "antiferromagnetic"}, "notes_on_the_results": {"notes": ["HSE06 with spin–orbit coupling isn't set up here for magnets. The change that the coupling makes in r²SCAN+rVV10 would leave a gap of 1.46 eV, but what it does to this partly filled shell there needn't hold in HSE06.", "The remaining notes are on the crystal's structure and ground state.", "In its magnetic order, a distortion strains the crystal by up to 0.5% and shifts atoms by up to 0.02 Å, which is averaged out in the structure that is given.", "The ground state's band edges weren't searched for again with spin–orbit coupling, so its gap with that may be too wide."]}, "run_times": {"this_property": ["HSE06 single point with band energies, 2 runs (32 atoms, 6 k-points, bands at 6 k-points, spin-polarised): 85 min to 1.9 h each on 32 vCPUs.", "PBEsol+U single point, with its SCF unconverged, 2 runs (32 atoms, 4 k-points, spin-polarised): 9.9 to 15 min each on 4 vCPUs (Intel Xeon).", "PBEsol+U single point (32 atoms, 4 k-points, spin-polarised): 8.8 min on 16 vCPUs (Intel Xeon).", "PBEsol+U search for the lowest filling of the orbitals, with its SCF unconverged (32 atoms, 4 k-points, spin-polarised, light settings): 7.3 min on 4 vCPUs (Intel Xeon).", "Together these used 111 vCPU-hours."]}}